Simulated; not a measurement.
{"formula": "Zn3TeO6", "space_group": "C2/c", "property": "orbital make-up of the electronic states", "method": {"name": "r²SCAN, with Löwdin's projections of the states", "program": "our DFT code", "known_error": "In our tests on 61 crystals, our DFT code and VASP agreed within 0.05 eV on a centre and 1 point on a share nine times in ten, but another choice of orbitals often changes a share by 10 to 60% of itself, and typically moves a centre by 0.1 eV, or by 0.3 for an early metal's d and 0.7 for a metal's p."}, "notes": ["Our DFT code projects the states on free atoms' orbitals, made orthogonal by Löwdin's method, and our own script averages over energy, so counts and shares are approximate.", "A shell's centre is the mean energy of the middle 80% of its filled states, over all its element's atoms, and its marks are the means around their 10% and 90% points. Its count includes its share of the bonds, so a formally empty shell has one too.", "What a shell has below the lowest energy that is counted, as in the 2s bands of N, O and F, is left out, so its count can be short.", "In our tests against measurement (in arXiv:1505.05245 and arXiv:2007.11150), r²SCAN put the d states of Zn and Cd 1.6 to 3.2 eV too high.", "Energies are from the valence-band top, and states are counted down to −12 eV, or −17 for Zn 3d and Te 5s. A shell may have gaps between its marks, so its centre is a mean and needn't be a level. Weight in a distant band can pull a mark far out, and the centre too.", "The shares of the highest filled and the lowest empty state are means over any states that are degenerate with them. Those within 0.3 eV can differ, since a flatter band nearby can outweigh that state.", "These states are calculated without spin–orbit coupling, which would split Te 5p.", "The remaining notes are on the crystal's structure and ground state.", "A crystal with this formula and space group has been made, but this one began from another, predicted structure, and needn't have the same arrangement of atoms.", "The gap of an oxide of Zn, Cd, In or tetravalent Sn in r²SCAN is often half the real one."], "caution": "Some of these results are doubtful; see the notes after them.", "values": {"filled_shells": {"Zn 3d": {"electrons_per_atom": 9.9, "centre_eV": -4.32, "lower_mark_eV": -5.5, "upper_mark_eV": -2.2}, "Te 5s": {"electrons_per_atom": 0.7, "centre_eV": -9.94, "lower_mark_eV": -10.1, "upper_mark_eV": -7.6}, "Te 5p": {"electrons_per_atom": 1.2, "centre_eV": -5.77, "lower_mark_eV": -6.7, "upper_mark_eV": -2.8}, "O 2p": {"electrons_per_atom": 5.2, "centre_eV": -2.93, "lower_mark_eV": -6.3, "upper_mark_eV": -0.6}}, "shares_within_0.3_eV_of_the_valence_band_top_percent": {"O 2p": 80, "Zn 3d": 18, "the rest": 2}, "shares_within_0.3_eV_of_the_conduction_band_bottom_percent": {"O 2p": 19, "Te 5s": 16, "Zn 3d": 1, "the rest": 65}, "shares_of_the_highest_filled_state_percent": {"O 2p": 79, "Zn 3d": 20, "the rest": 1}, "shares_of_the_lowest_empty_state_percent": {"Te 5s": 16, "O 2p": 14, "the rest": 70}}, "structure": {"cell": {"a": 9.657, "b": 8.991, "c": 5.336, "beta": 97.38}, "sites": [["Zn", "4e", 0, 0.0864, 0.25], ["Zn", "8f", 0.185, 0.4028, 0.2981], ["Te", "4e", 0, 0.7377, 0.25], ["O", "8f", 0.1044, 0.2472, 0.0784], ["O", "8f", 0.1108, 0.0985, 0.6295], ["O", "8f", 0.1254, 0.4064, 0.6382]], "relaxed_in": "r²SCAN", "starting_structure": "a guess, made by putting other elements into another crystal's structure, and relaxing or resizing it with learned potentials"}, "ground_state": {"method": "r²SCAN", "program": "our DFT code", "energy_above_hull_meV_per_atom": 0, "magnetic_order": "none"}, "notes_on_the_results": {"notes": ["The rest of the states lies in shells that aren't named, such as most elements' outer s, or in no orbital, as between the atoms. At the conduction-band bottom it is so large that the named shells are a poor description. Most metals' empty p shells aren't projected on, so their neighbours' counts and shares take in part of that weight.", "The remaining notes are on the crystal's structure and ground state.", "Another structure of this formula, a measured one (COD 2211529) in space group C2/c too but with its atoms arranged differently, lies 6 meV per atom above the crystal."]}, "run_times": {"this_property": ["Our DFT code, r²SCAN single point with density of states (20 atoms, 80 k-points, 891-point k-mesh for the density of states): 37 s on 16 vCPUs (AMD EPYC)."]}}